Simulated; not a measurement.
{"formula": "CsKAgSb", "space_group": "P2_1/m", "property": "relaxed structure and formation energy", "method": {"name": "r²SCAN+rVV10", "program": "dft"}, "notes": ["A learned potential took the relaxation's first steps, and DFT finished it. No distortion of lower symmetry was looked for, except any that an order of spins or orbitals brings, so the crystal may be unstable against one.", "The values with spin–orbit coupling rest on a further run, with no atom moved. All the others leave it out.", "The hull is built from a list of measured and predicted phases of these elements, in the same method. Most of those were relaxed by a learned potential and then loosely by DFT, which in a few left the potential's cell as it was.", "In our tests the cohesive energies of 22 transition metals missed by 0.4 eV per atom on average, and a compound carries its elements' errors in proportion.", "The formation energy is relative to bcc Cs, bcc K, fcc Ag and rhombohedral Sb.", "Our list of phases has no other structure of this formula, so none was compared.", "The gap in r²SCAN+rVV10 is typically 20 to 30% too narrow, by our tests."], "structure": {"cell": {"a": 6.382, "b": 6.328, "c": 7.607, "beta": 106.64}, "sites": [["Cs", "2e", 0.4355, 0.25, 0.8273], ["K", "2e", 0.7953, 0.25, 0.5104], ["Ag", "2a", 0, 0, 0], ["Sb", "2e", 0.2151, 0.25, 0.279]], "relaxed_in": "r²SCAN+rVV10", "before_relaxation": {"source": "a calculated one from the Open Quantum Materials Database", "space_group": "P2_1/m", "cell": {"a": 6.695, "b": 6.558, "c": 7.404, "beta": 106.15}, "sites": [["Cs", "2e", 0.459, 0.25, 0.8265], ["K", "2e", 0.8142, 0.25, 0.5021], ["Ag", "2a", 0, 0, 0], ["Sb", "2e", 0.23, 0.25, 0.2748]]}}, "values": {"formation_energy_eV_per_atom": -0.497, "energy_above_hull_meV_per_atom": 0, "cohesive_energy_eV_per_atom": 2.41, "band_gap_eV": 1.24, "gap_is_direct": false, "least_direct_gap_eV": 1.31, "density_g_per_cm3": 4.53, "volume_Å3_per_atom": 36.79, "magnetic_order": "none", "formation_energy_with_spin_orbit_eV_per_atom": -0.497, "band_gap_with_spin_orbit_eV": 1.21, "least_direct_gap_with_spin_orbit_eV": 1.28, "dimensions_of_bonding": 3, "is_polar": false, "nearest_neighbours_Å": {"Ag–Sb": 2.69, "K–Sb": 3.56, "Cs–Ag": 3.75}, "neighbours": {"Cs": "4 Ag (2 at 3.75 and 2 at 3.81 Å), 4 K (1 at 3.78, 2 at 4.08 and 1 at 4.11 Å), 4 Sb (1 at 4.00, 1 at 4.07 and 2 at 4.08 Å) and 2 Cs at 4.04 Å", "K": "4 Sb (2 at 3.56, 1 at 3.60 and 1 at 3.62 Å), 4 Cs (1 at 3.78, 2 at 4.08 and 1 at 4.11 Å), 2 Ag at 3.91 Å and 2 K at 4.13 Å", "Ag": "2 Sb at 2.69 Å (180° apart), 2 Ag at 3.16 Å, 4 Cs (2 at 3.75 and 2 at 3.81 Å) and 2 K at 3.91 Å", "Sb": "2 Ag at 2.69 Å (72° apart), 4 K (2 at 3.56, 1 at 3.60 and 1 at 3.62 Å) and 4 Cs (1 at 4.00, 1 at 4.07 and 2 at 4.08 Å)"}, "lowest_mixture_of_other_formulas": [{"formula": "CsK2Ag3Sb2", "space_group": "R-3m", "share_of_atoms": 0.5, "formation_energy_eV_per_atom": -0.425, "structure_is_from": "OQMD"}, {"formula": "Cs3K2AgSb2", "space_group": "R-3m", "share_of_atoms": 0.5, "formation_energy_eV_per_atom": -0.563, "structure_is_from": "OQMD"}], "energy_above_that_mixture_meV_per_atom": -3}, "notes_on_the_results": {"notes": ["The relaxed crystal is itself among the listed phases, one from OQMD.", "No moments survive from a start with parallel spins.", "The band gap is indirect, from the zone-boundary point k = (0, 0, 0.5) to Γ. The least direct gap lies at Γ. Here k is in the reciprocal axes of the conventional cell."], "on_the_method": {"known_error": "On compounds with a large volume per atom in our tests, it missed measured formation enthalpies by 0.06 eV per atom and volumes by 1.7% on average. Its competing phases and elements may have used any of our builds. Put on one zero, their energies agreed within 0.13 meV per atom in nine of ten, but about one magnetic run in fifty ended in another state."}}, "run_times": {"relaxation_and_ground_state": ["The learned potential PET-MAD, first guess at the structure, which DFT may not use (8 atoms): 10 s on 4 vCPUs (AMD EPYC).", "r²SCAN+rVV10 single point, 2 runs (8 atoms): 10 s (30 k-points, spin-polarised) and 10 s (24 k-points) on 4 vCPUs.", "r²SCAN+rVV10 relaxation (8 atoms, 30 k-points, 6 steps): 27 s on 4 vCPUs (Intel Xeon).", "r²SCAN+rVV10 relaxation (8 atoms, 126 k-points, 4 steps): 8 s on 16 vCPUs (AMD EPYC).", "r²SCAN+rVV10 single point with band energies (8 atoms, 30 k-points, bands at 100 k-points): 7 s on 16 vCPUs (AMD EPYC).", "r²SCAN+rVV10 single point with band energies (8 atoms, 30 k-points, bands at 20 k-points): 11 s on 4 vCPUs (AMD EPYC).", "r²SCAN+rVV10+SOC single point with band energies (8 atoms, 24 k-points, bands at 14 k-points): 8 s on 16 vCPUs (AMD EPYC).", "Together these used 11 vCPU-minutes."]}}